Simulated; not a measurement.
{"series": "The residual resistivity of NiSi (MnP type) with Ni on sites of Si", "what_changes": "their number", "about": "These values are gathered from the members' own records, and the series may have further members that aren't given here. A pair of members is compared in the methods that have both. The methods disagree on it if two put it in opposite orders, each by more than any stated margin, and it's otherwise too close to tell if one is within that margin. Signs are counted likewise. A percentage is null where the mean size is within the margin. Agreement between methods doesn't show that they're right.", "quantities": [{"quantity": "the residual resistivity, in µΩ·cm", "methods_and_checks": ["The Kubo–Greenwood formula on plane-wave DFT in VASP, with our own extrapolation from an added scattering rate η to none, in three random supercells of about 200 sites, with their atoms at rest after relaxations by a learned potential and then PBEsol. The cells' scatter leaves a value unsure by several per cent or more, in all the methods alike, so close members' order is unsure. We didn't calculate whether a crystal would hold so much disorder. We compared about 680 of our results with about 3 defects for each 100 sites, in PBEsol, with the dilute limit by another method and program, which they needn't match exactly. In hosts with ample carriers, about 530 defects with no spin gave a median of 0.99 times that limit, with four fifths between 0.78 and 1.22 times, and all between 0.3 and 2.5. Another 70 weak scatterers, whose limit is under 5 µΩ·cm, gave 0.8 to 2.3 times, and 34 that were run with spin 0.2 to 1.9. In semimetals and other hosts with few carriers, 46 gave 0.1 to 3.3 times. That leaves out the cases that we call unresolved and ten whose guests lay in another place, and no larger amount was compared. The functionals share these errors, so their spread is no bound on them. This method narrowly passed its lab check on crystals. r²SCAN (or PBEsol, for three with moments) was off by a factor of 1.32 on average, where our limit for passing is 1.35, against the measured residual resistivities of 21 crystals with 2 to 26% of vacancies or solutes. It gave 0.6 to 1.3 times the measured value, but 3.5 times for one nitride whose perfect crystal is unstable. It put in the right order all ten pairs that differ only in amount, and whose measured values differ by over 20%. None had interstitials or exchanged atoms, and none was of NiAl, TiN, Ru, Mo, Rh or Ir."], "members": [{"member": "3.1 for each 100 of all its sites, which is 6% of its Si sites", "note": "A cell changed its shape by 6%, which a film's surroundings might not allow.", "r²SCAN": 33.6, "PBEsol": 32.4, "LDA": 32.4}, {"member": "6.2 for each 100 of all its sites, which is 12% of its Si sites", "note": "In the relaxation up to 8 of a cell's atoms on sites moved by over 0.6 Å, so many of its defects may have changed their form, and the name says only how they began. A cell changed its shape by 12%, which a film's surroundings might not allow. So it may no longer have the named structure. A relaxation stopped early, with forces of up to 0.19 eV/Å and pressures of up to 0.2 GPa.", "r²SCAN": 93.4, "PBEsol": 89.4, "LDA": 88.4}, {"member": "12.0 for each 100 of all its sites, which is 24% of its Si sites", "note": "In the relaxation up to 48% of a cell's atoms on sites moved by over 0.6 Å, so the lattice has partly rebuilt itself, and the name says only how it began. A cell changed its shape by 26%, which a film's surroundings might not allow.", "r²SCAN": 84.5, "PBEsol": 83.9, "LDA": 82.4}], "agreement": {"margin": 2.0, "all methods": {"on_each_member's_sign": {"agree": 3, "disagree": 0}, "on_each_pair's_order": {"agree": 3, "disagree": 0}}, "PBEsol against r²SCAN": {"on_each_member's_sign": {"agree": 3, "disagree": 0}, "on_each_pair's_order": {"agree": 3, "disagree": 0}, "mean_difference": -1.93, "mean_absolute_difference_as_percent_of_the_mean_size": 2.7, "mean_absolute_difference_in_changes_between_members_as_percent_of_their_mean_size": 5.7}, "LDA against r²SCAN": {"on_each_member's_sign": {"agree": 3, "disagree": 0}, "on_each_pair's_order": {"agree": 3, "disagree": 0}, "mean_difference": -2.77, "mean_absolute_difference_as_percent_of_the_mean_size": 3.9, "mean_absolute_difference_in_changes_between_members_as_percent_of_their_mean_size": 6.4}}}]}